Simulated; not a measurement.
{"formula": "C27H20Br2O3", "space_group": "P1", "property": "band gap", "method": {"name": "HSE06, without phonons or spin–orbit coupling, but for the values that name the coupling", "program": "dft", "known_error": ""}, "notes": ["Coordinates of k are in the reciprocal axes of the conventional cell."], "structure": {"cell": {"a": 8.077, "b": 8.312, "c": 8.962, "alpha": 95.34, "beta": 104.42, "gamma": 108.07}, "sites": [["C", "1a", 0, 0, 0], ["C", "1a", -0.0031, 0.6176, 0.8318], ["C", "1a", 0.0565, 0.5762, 0.1155], ["C", "1a", 0.0794, 0.6964, 0.7049], ["C", "1a", 0.1121, 0.9496, 0.2584], ["C", "1a", 0.1158, 0.9383, 0.1029], ["C", "1a", 0.1411, 0.6542, 0.9912], ["C", "1a", 0.1858, 0.8859, 0.7629], ["C", "1a", 0.1859, 0.4592, 0.3584], ["C", "1a", 0.1891, 0.5154, 0.2177], ["C", "1a", 0.239, 0.8553, 0.0511], ["C", "1a", 0.2968, 0.5814, 1.0018], ["C", "1a", 0.3178, 0.9363, 0.925], ["C", "1a", 0.3287, 0.408, 0.4327], ["C", "1a", 0.3301, 0.5196, 0.1523], ["C", "1a", 0.4702, 0.413, 0.3674], ["C", "1a", 0.4735, 0.4687, 0.2262], ["C", "1a", 0.5871, 0.2024, 0.7082], ["C", "1a", 0.6633, 0.0868, 0.6589], ["C", "1a", 0.6989, 0.3734, 0.7667], ["C", "1a", 0.8461, 0.1376, 0.667], ["C", "1a", 0.8747, 0.068, 0.2016], ["C", "1a", 0.8792, 0.0655, 0.0481], ["C", "1a", 0.8833, 0.4291, 0.775], ["C", "1a", 0.9367, 0.6633, 0.548], ["C", "1a", 0.9555, 0.3087, 0.7252], ["C", "1a", 0.9914, 0.0129, 0.3087], ["H", "1a", -0.0086, 0.0194, 0.4297], ["H", "1a", 0.0027, 1.0002, 0.88], ["H", "1a", 0.0982, 0.3472, 0.7298], ["H", "1a", 0.0744, 0.4541, 0.4065], ["H", "1a", 0.1825, 0.6393, 0.6932], ["H", "1a", 0.2045, 0.9072, 0.3425], ["H", "1a", 0.3312, 0.3628, 0.5426], ["H", "1a", 0.3537, 0.8733, 0.1544], ["H", "1a", 0.3724, 0.0764, 0.9585], ["H", "1a", 0.4303, 0.8919, 0.9165], ["H", "1a", 0.444, 0.1608, 0.7017], ["H", "1a", 0.5792, 0.373, 0.4303], ["H", "1a", 0.5842, 0.4742, 0.1763], ["H", "1a", 0.641, 0.4648, 0.8071], ["H", "1a", 0.7913, 0.1144, 0.9672], ["H", "1a", 0.8303, 0.7148, 0.5593], ["H", "1a", 0.8719, 0.5256, 0.5018], ["H", "1a", 0.9028, 0.6825, 0.8518], ["H", "1a", 0.9035, 0.0457, 0.6285], ["H", "1a", 0.997, 0.7233, 0.4621], ["O", "1a", 0.1689, 0.993, 0.6814], ["O", "1a", 0.3799, 0.5786, 0.9064], ["O", "1a", 0.9069, 0.5664, 0.1254], ["Br", "1a", 0.5164, 0.8512, 0.5778], ["Br", "1a", 0.7075, 0.1555, 0.2666]], "relaxed_in": "r²SCAN+rVV10", "starting_structure": "a measured one from the Crystallography Open Database"}, "values": {"band_gap_eV": 3.65, "gap_type": "direct", "valence_top_at": "zone-boundary point k = (0.5, 0, 0)", "conduction_bottom_at": "zone-boundary point k = (0.5, 0, 0)", "least_direct_gap_eV": 3.65, "band_gap_with_spin_orbit_eV": 3.64}, "ground_state": {"method": "r²SCAN+rVV10", "program": "dft", "energy_above_hull_meV_per_atom": 210, "band_gap_eV": 2.8, "magnetic_order": "none"}, "notes_on_the_results": {"notes": ["The gap with spin–orbit coupling is HSE06's, less the 0.01 eV that the coupling takes from the gap in r²SCAN on this structure.", "The remaining notes are on the crystal's structure and ground state.", "Its volume ends 6% smaller than in the measured structure from which it began. The calculation leaves out thermal and zero-point expansion."]}, "run_times": {"this_property": ["HSE06 single point with band energies (52 atoms, 18 k-points, bands at 7 k-points): 39 s on 32 vCPUs (Intel Xeon).", "r²SCAN single point, 2 runs (52 atoms): 14 s (18 k-points) and 53 s (96 k-points) on 16 vCPUs (Intel Xeon).", "r²SCAN single point with band energies, 2 runs (52 atoms, 18 k-points): 24 s (bands at 55 k-points) and 26 s (bands at 107 k-points) on 16 vCPUs (AMD EPYC).", "r²SCAN+SOC single point with band energies (52 atoms, 18 k-points, with a search for the band edges over many further k-points): 3.1 min on 16 vCPUs (Intel Xeon).", "Together these used 1.7 vCPU-hours.", "Of these, the runs added for a study of the band edges with spin–orbit coupling (methods run: r²SCAN, r²SCAN+SOC) used 81 vCPU-minutes.", "A calculation may also rest on runs that weren't added for it."]}}